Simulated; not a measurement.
{"material": "amorphous Si₀.₆B₀.₄O₁.₈ on monolayer WS₂", "family": "amorphous insulators on monolayer channels", "design": {"channel": "WS2", "host": "Si", "guest": "B", "share": 0.4, "nitrogen": 0}, "what": "one periodic stack of amorphous Si₀.₆B₀.₄O₁.₈ and monolayer WS₂, with two interfaces", "formula": "W12B20H8O94S24Si30", "method": "A stack is periodic, with one perfect trigonal prismatic sheet of 12 formula units between the two faces of a film of the insulator. The film was melted and quenched alone by the learned potential PET-MAD, with every mass set to 25 u, and four hydrogens on each face, which extra anions balance (two H₂O in an oxide). Restraints kept it within 21 Å, the anions apart, and each hydrogen on an anion near its face. That potential, with D3's dispersion, laid the sheet on the film and set the stack's height. Then r²SCAN+rVV10 relaxed its atoms for up to about eight steps at Γ, and r²SCAN at one other k-point lined up the sheet and the film's middle by the potentials at their atoms. The insulator's edges are medians over 6 cells of the glass alone, which PET-MAD quenched and r²SCAN relaxed. They are from PBE0 with 1/ε∞ of exact exchange, in one snapshot of PET-MAD's zero-point and 300 K vibrations. The sheet is cut from the 2H crystal, as r²SCAN+rVV10 relaxes that. Its edges are the free sheet's in HSE06, each moved as spin–orbit coupling moves r²SCAN's. The code is our DFT code, but for the crystal, the spin–orbit shifts and the glass's ε∞, which are VASP's.", "check_against_measurements": {"summary": "This method failed its check, against 20 barriers for holes by photoemission on MoS₂ and WS₂ of one or more layers. A change of insulator was 1.31 eV off (root mean square), where 0.5 was allowed and predicting no change gives 1.28. The values were 1.0 eV off, and the worst, one each of TiO₂ and ZnO, 2.5 eV. Three changes of channel on silica were 0.95 eV off, against 0.57. Six conduction edges by internal photoemission were from 0.4 eV too low to 1.4 eV too high. These figures are from before hydrogen was tethered to the anions in the melt. The channel's gap, which the barrier for electrons subtracts, is unchecked, as are the density, the permittivity and the bonds.", "properties": {}}, "caveats": ["The barriers rest on the dipoles of the film's faces, which the potential and the assumed amount of hydrogen set, and the standard errors leave that out. The potential feels no long-range field, and nothing keeps a film unpolarised. So a stack's barriers are for the film's middle, between faces whose own can differ by 2 eV. An insulator that is grown on a sheet may meet it quite differently, and its screening of the sheet's gap isn't included.", "A stack has a gap if r²SCAN gives it over 0.3 eV at its one k-point. The others are averaged in, and the mean is unsound if they are the majority.", "By our own rule, a cell is partly crystallised if its cations' strongest Bragg peak is over half a perfect crystal's. Glassy ones have 0.15 to 0.4 of it, and some lie between.", "The hybrid's gaps of these glasses can miss those of real films by about 2 eV either way. Silica's is 9.9 eV against a measured 8.9 (Afanas'ev and Stesmans, 2000).", "The quick quench leaves defects in some films, such as molecules of water, or silicon with under four anions."], "against_photoemission": "This very pair wasn't compared. In the check's SiO₂ on monolayer WS₂, the barrier for holes is 0.97 eV above one group's measured value. In the check's SiO₂ on multilayer WS₂, the insulator's conduction edge over the channel's valence edge is 0.59 eV above one group's measured value, and the barrier for holes is 0.85 eV above one group's measured value. This design may miss by another amount.", "this_stack": {"electron_barrier_ev": 4.974, "hole_barrier_ev": 3.33, "r2scan_gap_at_one_k_point_ev": 0.022}, "mean_of_all_stacks": {"electron_barrier_ev": 3.089, "hole_barrier_ev": 5.216, "percent_with_a_gap": 93.75}, "partly_crystallised": false, "strongest_bragg_peak_of_the_cations": 0.175, "closest_pair_across_without_hydrogen": {"atoms": "S–O", "angstrom": 2.8}, "hydrogens_on_no_anion": 0, "oxygens_with_two_or_more_hydrogens": 0, "silicons_with_under_four_anions": 2, "quench_ps": 14.4, "structure_from_learned_potential": {"lattice_angstrom": [[10.97, 0.0, 0.0], [-5.485, 9.5, 0.0], [0.0, 0.0, 28.23]], "sites_fractional": [["W", 0.1422, 0.6545, 0.0486], ["S", 0.8079, 0.3205, 0.9937], ["S", 0.8084, 0.3231, 0.1045], ["W", 0.3082, 0.988, 0.049], ["S", 0.9755, 0.6539, 0.9927], ["S", 0.975, 0.656, 0.1034], ["W", 0.1413, 0.1559, 0.0483], ["S", 0.8075, 0.8222, 0.9928], ["S", 0.8091, 0.8225, 0.1031], ["W", 0.3079, 0.4885, 0.0494], ["S", 0.9747, 0.1564, 0.9936], ["S", 0.9749, 0.1545, 0.1042], ["W", 0.4748, 0.8212, 0.0492], ["S", 0.1418, 0.4874, 0.9933], ["S", 0.1416, 0.4891, 0.1047], ["W", 0.4744, 0.3216, 0.049], ["S", 0.1418, 0.9885, 0.9935], ["S", 0.1392, 0.9876, 0.1028], ["W", 0.6415, 0.6549, 0.0485], ["S", 0.3087, 0.3235, 0.9939], ["S", 0.307, 0.3203, 0.1041], ["W", 0.8079, 0.9889, 0.0485], ["S", 0.4745, 0.6548, 0.9936], ["S", 0.4764, 0.6551, 0.1045], ["W", 0.642, 0.1548, 0.0496], ["S", 0.3093, 0.8224, 0.9934], ["S", 0.3075, 0.8216, 0.1044], ["W", 0.8085, 0.4882, 0.0484], ["S", 0.4763, 0.1547, 0.9948], ["S", 0.4741, 0.1552, 0.1046], ["W", 0.9741, 0.821, 0.0478], ["S", 0.6408, 0.4873, 0.9933], ["S", 0.6423, 0.489, 0.1038], ["W", 0.9752, 0.3222, 0.0493], ["S", 0.6409, 0.9889, 0.9938], ["S", 0.642, 0.9881, 0.1046], ["O", 0.1037, 0.0561, 0.5121], ["O", 0.6557, 0.6357, 0.6432], ["Si", 0.2244, 0.9318, 0.3192], ["O", 0.3148, 0.1433, 0.4712], ["O", 0.3566, 0.9509, 0.6828], ["O", 0.2057, 0.6026, 0.5289], ["B", 0.406, 0.5659, 0.7521], ["O", 0.2582, 0.0395, 0.1972], ["O", 0.8188, 0.314, 0.7887], ["O", 0.9466, 0.0301, 0.7411], ["O", 0.5585, 0.4319, 0.2871], ["B", 0.4233, 0.1173, 0.3795], ["O", 0.31, 0.9911, 0.7726], ["Si", 0.0076, 0.8761, 0.3982], ["O", 0.5981, 0.3011, 0.4739], ["Si", 0.599, 0.7045, 0.6816], ["B", 0.9076, 0.1272, 0.8809], ["O", 0.7953, 0.0314, 0.6313], ["Si", 0.3804, 0.8777, 0.4332], ["O", 0.0126, 0.5495, 0.6379], ["O", 0.5303, 0.1812, 0.6997], ["O", 0.7229, 0.6928, 0.2072], ["O", 0.4536, 0.595, 0.2771], ["O", 0.0017, 0.0807, 0.8893], ["O", 0.6541, 0.3985, 0.66], ["Si", 0.547, 0.559, 0.3136], ["O", 0.7007, 0.6955, 0.3214], ["O", 0.1322, 0.5064, 0.8607], ["O", 0.7633, 0.0274, 0.8798], ["O", 0.766, 0.2279, 0.4603], ["O", 0.2196, 0.813, 0.4526], ["Si", 0.9485, 0.0286, 0.5251], ["O", 0.4752, 0.2008, 0.2344], ["O", 0.7896, 0.9706, 0.2151], ["O", 0.5835, 0.1161, 0.5196], ["O", 0.0479, 0.3337, 0.7966], ["Si", 0.2797, 0.8103, 0.2407], ["Si", 0.9115, 0.222, 0.4598], ["O", 0.4666, 0.578, 0.7092], ["O", 0.6484, 0.6579, 0.4923], ["O", 0.398, 0.6773, 0.7708], ["Si", 0.4323, 0.1993, 0.8718], ["O", 0.9917, 0.2629, 0.6346], ["Si", 0.6773, 0.9139, 0.839], ["Si", 0.1156, 0.1233, 0.7336], ["O", 0.8815, 0.0723, 0.4816], ["O", 0.2899, 0.5397, 0.4168], ["B", 0.4868, 0.0629, 0.6733], ["Si", 0.2923, 0.5618, 0.2732], ["O", 0.9711, 0.2319, 0.4055], ["O", 0.2834, 0.251, 0.2752], ["O", 0.4633, 0.2503, 0.3926], ["O", 0.2126, 0.2888, 0.3934], ["O", 0.3775, 0.7876, 0.3872], ["O", 0.3591, 0.4463, 0.7771], ["O", 0.6805, 0.3854, 0.743], ["O", 0.9675, 0.1206, 0.5709], ["O", 0.9395, 0.4553, 0.561], ["Si", 0.755, 0.5646, 0.646], ["Si", 0.1357, 0.2519, 0.2779], ["O", 0.0133, 0.1291, 0.2454], ["Si", 0.6274, 0.9487, 0.6223], ["O", 0.2943, 0.672, 0.234], ["O", 0.9382, 0.3035, 0.7222], ["O", 0.4171, 0.9619, 0.2224], ["B", 0.9384, 0.3158, 0.7708], ["Si", 0.0414, 0.4883, 0.5168], ["O", 0.7837, 0.8775, 0.8118], ["Si", 0.503, 0.9474, 0.5287], ["O", 0.5992, 0.9177, 0.5654], ["O", 0.9565, 0.7349, 0.4287], ["O", 0.952, 0.2642, 0.8748], ["O", 0.3647, 0.0733, 0.3355], ["O", 0.9269, 0.7907, 0.7669], ["O", 0.9909, 0.5566, 0.4754], ["O", 0.4157, 0.3023, 0.8356], ["O", 0.4471, 0.4094, 0.2023], ["B", 0.6242, 0.3222, 0.7002], ["Si", 0.2394, 0.934, 0.7209], ["O", 0.5888, 0.2739, 0.8953], ["O", 0.8821, 0.8753, 0.3681], ["B", 0.0804, 0.2504, 0.3773], ["B", 0.3399, 0.9543, 0.8145], ["O", 0.3153, 0.8199, 0.8228], ["B", 0.7439, 0.7534, 0.5142], ["O", 0.396, 0.0486, 0.8504], ["Si", 0.8403, 0.8722, 0.7594], ["B", 0.9164, 0.1385, 0.6126], ["Si", 0.9571, 0.6862, 0.7349], ["O", 0.1335, 0.9509, 0.2769], ["O", 0.1779, 0.405, 0.2554], ["O", 0.4816, 0.8813, 0.4752], ["O", 0.7139, 0.7958, 0.7221], ["O", 0.3484, 0.8794, 0.5525], ["O", 0.8693, 0.5986, 0.2261], ["O", 0.0283, 0.3465, 0.4925], ["Si", 0.4426, 0.7903, 0.8123], ["Si", 0.2515, 0.6274, 0.3792], ["O", 0.8436, 0.9257, 0.2905], ["Si", 0.0622, 0.333, 0.6848], ["Si", 0.4555, 0.2773, 0.4498], ["O", 0.1687, 0.0277, 0.7065], ["Si", 0.438, 0.3223, 0.2501], ["O", 0.1918, 0.1721, 0.7844], ["O", 0.1004, 0.6115, 0.3911], ["O", 0.1193, 0.8691, 0.3625], ["O", 0.3231, 0.1641, 0.9163], ["B", 0.3883, 0.0705, 0.2164], ["O", 0.2587, 0.6759, 0.6187], ["B", 0.962, 0.5751, 0.592], ["O", 0.5689, 0.0512, 0.6394], ["Si", 0.2862, 0.3172, 0.8135], ["O", 0.2429, 0.5717, 0.326], ["O", 0.1712, 0.4989, 0.6776], ["Si", 0.2234, 0.7234, 0.5681], ["O", 0.0933, 0.0158, 0.4297], ["O", 0.2721, 0.8242, 0.2983], ["O", 0.0715, 0.7113, 0.5715], ["O", 0.4631, 0.5055, 0.3625], ["B", 0.0811, 0.3633, 0.848], ["O", 0.1237, 0.7682, 0.723], ["O", 0.9743, 0.8354, 0.2011], ["B", 0.146, 0.578, 0.6449], ["O", 0.4425, 0.0355, 0.4119], ["Si", 0.066, 0.6779, 0.4378], ["B", 0.6508, 0.2137, 0.4847], ["O", 0.8627, 0.6488, 0.6887], ["O", 0.1504, 0.2582, 0.7018], ["O", 0.8329, 0.5775, 0.5976], ["B", 0.8016, 0.4143, 0.7656], ["O", 0.5585, 0.8069, 0.6532], ["O", 0.1966, 0.3302, 0.8567], ["O", 0.847, 0.8611, 0.5358], ["Si", 0.3528, 0.4375, 0.4063], ["O", 0.9173, 0.5478, 0.7662], ["B", 0.8537, 0.7082, 0.2114], ["O", 0.4304, 0.4106, 0.45], ["O", 0.5853, 0.9453, 0.7992], ["B", 0.1717, 0.0712, 0.4708], ["O", 0.5302, 0.7714, 0.8573], ["B", 0.8083, 0.8316, 0.3266], ["B", 0.8854, 0.01, 0.2517], ["O", 0.0603, 0.2296, 0.3291], ["Si", 0.1317, 0.8946, 0.2225], ["H", 0.7254, 0.7828, 0.2048], ["H", 0.518, 0.5082, 0.2033], ["H", 0.8272, 0.0345, 0.1886], ["H", 0.7825, 0.5195, 0.2371], ["H", 0.6617, 0.2704, 0.8773], ["H", 0.092, 0.1664, 0.8822], ["H", 0.2246, 0.1092, 0.9087], ["H", 0.0798, 0.5437, 0.8453]]}, "structure_after_r2scan": {"lattice_angstrom": [[10.97, 0.0, 0.0], [-5.485, 9.5, 0.0], [0.0, 0.0, 28.23]], "sites_fractional": [["W", 0.1069, 0.6415, 0.0487], ["S", 0.7729, 0.308, 0.9936], ["S", 0.7737, 0.3102, 0.1046], ["W", 0.2733, 0.976, 0.0493], ["S", 0.9403, 0.6416, 0.9928], ["S", 0.9394, 0.6428, 0.1036], ["W", 0.1069, 0.1423, 0.0482], ["S", 0.7723, 0.8092, 0.9924], ["S", 0.7735, 0.8095, 0.1031], ["W", 0.2734, 0.4758, 0.0491], ["S", 0.9395, 0.1437, 0.9935], ["S", 0.94, 0.1421, 0.104], ["W", 0.4391, 0.8081, 0.0491], ["S", 0.1067, 0.4751, 0.9934], ["S", 0.1067, 0.4758, 0.1045], ["W", 0.4388, 0.3085, 0.049], ["S", 0.1071, 0.9756, 0.9931], ["S", 0.1043, 0.9749, 0.1032], ["W", 0.6069, 0.6418, 0.0483], ["S", 0.2735, 0.31, 0.9933], ["S", 0.272, 0.3076, 0.1043], ["W", 0.773, 0.9761, 0.0482], ["S", 0.4392, 0.6421, 0.9934], ["S", 0.4406, 0.6419, 0.1044], ["W", 0.6075, 0.1416, 0.0496], ["S", 0.2734, 0.8091, 0.9935], ["S", 0.2723, 0.8082, 0.1045], ["W", 0.7733, 0.4761, 0.0484], ["S", 0.4412, 0.1413, 0.9953], ["S", 0.4404, 0.1427, 0.1048], ["W", 0.9387, 0.8087, 0.0478], ["S", 0.6056, 0.4745, 0.993], ["S", 0.6072, 0.476, 0.1038], ["W", 0.9392, 0.3094, 0.049], ["S", 0.6054, 0.9753, 0.9933], ["S", 0.607, 0.9744, 0.1046], ["O", 0.0962, 0.0533, 0.5078], ["O", 0.6736, 0.6343, 0.6466], ["Si", 0.2331, 0.9451, 0.3201], ["O", 0.3172, 0.1561, 0.472], ["O", 0.3658, 0.9354, 0.686], ["O", 0.2205, 0.6141, 0.5292], ["B", 0.422, 0.5662, 0.7542], ["O", 0.2527, 0.0445, 0.196], ["O", 0.8346, 0.2949, 0.7814], ["O", 0.9672, 0.0284, 0.7462], ["O", 0.5608, 0.442, 0.2854], ["B", 0.4283, 0.132, 0.3817], ["O", 0.3249, 0.9795, 0.7758], ["Si", 0.0159, 0.8838, 0.3962], ["O", 0.5997, 0.311, 0.4776], ["Si", 0.6187, 0.7097, 0.6831], ["B", 0.9188, 0.1212, 0.8802], ["O", 0.8067, 0.0461, 0.634], ["Si", 0.3859, 0.8915, 0.4345], ["O", 0.037, 0.5472, 0.6405], ["O", 0.5333, 0.1711, 0.7011], ["O", 0.722, 0.6998, 0.208], ["O", 0.4545, 0.6054, 0.2784], ["O", 0.0114, 0.0774, 0.8934], ["O", 0.6609, 0.3901, 0.6617], ["Si", 0.5505, 0.5685, 0.3135], ["O", 0.7058, 0.7031, 0.3199], ["O", 0.1308, 0.496, 0.8519], ["O", 0.7746, 0.0218, 0.8815], ["O", 0.7755, 0.251, 0.4601], ["O", 0.2261, 0.8266, 0.4554], ["Si", 0.9386, 0.0256, 0.5158], ["O", 0.473, 0.2101, 0.2312], ["O", 0.791, 0.9792, 0.2146], ["O", 0.5996, 0.1277, 0.5207], ["O", 0.0655, 0.323, 0.7899], ["Si", 0.2887, 0.8253, 0.2407], ["Si", 0.9193, 0.2427, 0.4564], ["O", 0.4838, 0.5901, 0.711], ["O", 0.6501, 0.716, 0.4511], ["O", 0.4011, 0.6662, 0.776], ["Si", 0.434, 0.194, 0.8752], ["O", 0.0299, 0.2527, 0.6279], ["Si", 0.6884, 0.9062, 0.8413], ["Si", 0.1352, 0.1154, 0.7358], ["O", 0.8877, 0.0886, 0.4735], ["O", 0.3017, 0.5569, 0.4178], ["B", 0.4914, 0.0523, 0.6749], ["Si", 0.2937, 0.5732, 0.2745], ["O", 0.9803, 0.2611, 0.4024], ["O", 0.2861, 0.2609, 0.2731], ["O", 0.4729, 0.2662, 0.3949], ["O", 0.2196, 0.306, 0.3944], ["O", 0.3775, 0.8018, 0.3879], ["O", 0.3825, 0.4424, 0.7759], ["O", 0.6916, 0.3746, 0.744], ["O", 0.9395, 0.0984, 0.5641], ["O", 0.9608, 0.4613, 0.5639], ["Si", 0.7661, 0.5569, 0.6503], ["Si", 0.1389, 0.2622, 0.277], ["O", 0.0158, 0.1396, 0.2446], ["Si", 0.6404, 0.9528, 0.6223], ["O", 0.2965, 0.6832, 0.2346], ["O", 0.9597, 0.2948, 0.7146], ["O", 0.4193, 0.973, 0.2175], ["B", 0.9555, 0.3026, 0.763], ["Si", 0.0565, 0.5004, 0.5168], ["O", 0.7956, 0.8707, 0.8143], ["Si", 0.5173, 0.9594, 0.5295], ["O", 0.6134, 0.925, 0.565], ["O", 0.9638, 0.7483, 0.4303], ["O", 0.9601, 0.254, 0.8671], ["O", 0.3655, 0.0892, 0.3383], ["O", 0.938, 0.7824, 0.7704], ["O", 0.999, 0.5759, 0.481], ["O", 0.4348, 0.3079, 0.8397], ["O", 0.4483, 0.4236, 0.201], ["B", 0.63, 0.311, 0.7015], ["Si", 0.2509, 0.9192, 0.725], ["O", 0.582, 0.265, 0.9044], ["O", 0.8913, 0.882, 0.3659], ["B", 0.0898, 0.2691, 0.3764], ["B", 0.3533, 0.9482, 0.8189], ["O", 0.3294, 0.8151, 0.8296], ["B", 0.7346, 0.7806, 0.4825], ["O", 0.4074, 0.047, 0.8536], ["Si", 0.8566, 0.8694, 0.7624], ["B", 0.9248, 0.1327, 0.6091], ["Si", 0.9674, 0.675, 0.74], ["O", 0.1395, 0.9629, 0.2785], ["O", 0.1798, 0.4169, 0.2562], ["O", 0.4887, 0.8935, 0.476], ["O", 0.7352, 0.8005, 0.7231], ["O", 0.3638, 0.889, 0.5551], ["O", 0.8664, 0.6132, 0.2383], ["O", 0.0389, 0.3611, 0.4905], ["Si", 0.453, 0.7826, 0.8164], ["Si", 0.2557, 0.6394, 0.381], ["O", 0.8497, 0.9334, 0.289], ["Si", 0.0883, 0.32, 0.6797], ["Si", 0.4601, 0.2901, 0.4518], ["O", 0.1784, 0.0105, 0.71], ["Si", 0.44, 0.3339, 0.2481], ["O", 0.2189, 0.1696, 0.7851], ["O", 0.1036, 0.6176, 0.3958], ["O", 0.1248, 0.8668, 0.3618], ["O", 0.3044, 0.1514, 0.9129], ["B", 0.386, 0.0796, 0.2135], ["O", 0.2818, 0.6777, 0.6189], ["B", 0.9823, 0.5776, 0.5965], ["O", 0.5711, 0.0454, 0.6393], ["Si", 0.3069, 0.3171, 0.8134], ["O", 0.2436, 0.5861, 0.3271], ["O", 0.1981, 0.4864, 0.6726], ["Si", 0.2433, 0.732, 0.5701], ["O", 0.1065, 0.0286, 0.4251], ["O", 0.2931, 0.8494, 0.2979], ["O", 0.0903, 0.7162, 0.5782], ["O", 0.4698, 0.5148, 0.3628], ["B", 0.0898, 0.3509, 0.8415], ["O", 0.1342, 0.7534, 0.7285], ["O", 0.9734, 0.8394, 0.2037], ["B", 0.1731, 0.5735, 0.6444], ["O", 0.4468, 0.0491, 0.4139], ["Si", 0.0726, 0.6916, 0.4409], ["B", 0.6592, 0.2284, 0.486], ["O", 0.8748, 0.6338, 0.6933], ["O", 0.1712, 0.2455, 0.7011], ["O", 0.8516, 0.5739, 0.6029], ["B", 0.8132, 0.4002, 0.7653], ["O", 0.5806, 0.8103, 0.6525], ["O", 0.2091, 0.3307, 0.8535], ["O", 0.8284, 0.8548, 0.5149], ["Si", 0.3625, 0.4529, 0.4075], ["O", 0.924, 0.5353, 0.7717], ["B", 0.8519, 0.7161, 0.2169], ["O", 0.4367, 0.4245, 0.4522], ["O", 0.5949, 0.9356, 0.8016], ["B", 0.1749, 0.0795, 0.4681], ["O", 0.5435, 0.7637, 0.8605], ["B", 0.8142, 0.8387, 0.3251], ["B", 0.8883, 0.0192, 0.2509], ["O", 0.069, 0.2388, 0.3288], ["Si", 0.1319, 0.9031, 0.2246], ["H", 0.7273, 0.7904, 0.203], ["H", 0.5224, 0.5215, 0.2021], ["H", 0.8245, 0.0489, 0.1898], ["H", 0.7796, 0.5398, 0.2519], ["H", 0.6597, 0.263, 0.8894], ["H", 0.1056, 0.1577, 0.8879], ["H", 0.2271, 0.0567, 0.9092], ["H", 0.0682, 0.5228, 0.8374]]}, "definitions": "The barrier for holes is the channel's valence edge less the insulator's, and that for electrons is the insulator's conduction edge less the channel's. By our own rule, the glass's valence edge passes over one filled level for every 20 anions, which in oxides usually puts it 0.2 to 0.7 eV under the highest, and with nitrogen can put it further. Its conduction edge passes over up to as many empty levels that are spread over fewer than ten atoms.", "run_times": ["r²SCAN and HSE06 on the channel in our DFT code, 2 runs (3 to 12 atoms): 22 to 28 s each on 16 vCPUs (AMD EPYC, Intel Xeon).", "melt, quench and vibrations of the glass with PET-MAD, 6 runs (126 atoms): 2,717 to 3,313 s each on 4 vCPUs (AMD EPYC).", "r²SCAN relaxation of the glass in our DFT code, 6 runs (126 atoms): 132 to 753 s each on 16 vCPUs (AMD EPYC, Intel Xeon).", "levels of the glass in our DFT code, once with HSE06 and twice with dielectric-dependent PBE0, 6 runs (126 atoms): 256 to 640 s each on 16 vCPUs (AMD EPYC, Intel Xeon).", "melt and quench of the film with PET-MAD, 16 runs (152 atoms): 2,325 to 2,898 s each on 4 vCPUs (AMD EPYC).", "relaxation of the sheet on the film with PET-MAD and D3, 16 runs (188 atoms): 467 to 766 s each on 4 vCPUs (AMD EPYC).", "r²SCAN+rVV10 relaxation of the stack in our DFT code, 16 runs (188 atoms): 66 to 157 s each on 16 vCPUs (AMD EPYC, Intel Xeon)."]}